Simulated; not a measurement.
{"formula": "Bi2AmO4I", "space_group": "P4/mmm", "property": "orbital make-up of the electronic states", "method": {"name": "r²SCAN, with Löwdin's projections of the states", "program": "our DFT code", "known_error": "In our tests on 61 crystals, our DFT code and VASP agreed within 0.05 eV on a centre and 1 point on a share nine times in ten, but another choice of orbitals often changes a share by 10 to 60% of itself, and typically moves a centre by 0.1 eV, or by 0.3 for an early metal's d and 0.7 for a metal's p."}, "notes": ["Our DFT code projects the states on free atoms' orbitals, made orthogonal by Löwdin's method, and our own script averages over energy, so counts and shares are approximate.", "A shell's centre is the mean energy of the middle 80% of its filled states, over all its element's atoms, and its marks are the means around their 10% and 90% points. Its count includes its share of the bonds, so a formally empty shell has one too.", "What a shell has below the lowest energy that is counted, as in the 2s bands of N, O and F, is left out, so its count can be short.", "Energies are from the valence-band top, and states are counted down to −12 eV, or −17 for Bi 6s. A shell may have gaps between its marks, so its centre is a mean and needn't be a level. Weight in a distant band can pull a mark far out, and the centre too.", "In reality the 5f states of Am are much changed by spin–orbit coupling and by correlation, which are left out, so their figures are only a rough guide.", "The shares of the highest filled and the lowest empty state are means over any states that are degenerate with them. Those within 0.3 eV can differ, since a flatter band nearby can outweigh that state.", "The rest of the states lies in shells that aren't named, such as most elements' outer s, or in no orbital, as between the atoms. Most metals' empty p shells aren't projected on, so their neighbours' counts and shares take in part of that weight.", "The d shell of Am is wide enough to take in part of the neighbours' states, so its weight in the filled states can be too high.", "These states are calculated without spin–orbit coupling, which would split Bi 6p and I 5p, and could mix or swap the make-up of the band edges.", "The remaining notes are on the crystal's structure and ground state.", "Nearly all the compounds of Am from which the hull is built are copies of like elements' compounds, so a missing competing phase is likelier than usual.", "A partly filled 5f shell has several states in r²SCAN, and a calculation can end in one that is up to 0.1 eV per atom above the lowest, with another gap and another ranking of the magnetic orders. In our tests against measurement, r²SCAN bound trivalent americium too weakly, by about 0.8 eV for each Am atom, and tetravalent by 0.4. So it can make americium divalent where it really isn't.", "The ground state's moments on americium are the spins alone, without the orbital moments that spin–orbit coupling brings. In trivalent americium, the usual kind, the orbital moment cancels the spin, so americium may really have no moment.", "r²SCAN puts the filled 5f levels of americium too high and the empty ones too low, so the real gap may be much wider than r²SCAN's, as it was by 1.5 to 2 eV in our tests of three dioxides.", "With spin–orbit coupling a gap in r²SCAN is usually too narrow, so it needn't be nearer the real one than the gap without.", "r²SCAN can choose the wrong magnetic order, or give one to a crystal that really has none."], "structure": {"cell": {"a": 3.963, "c": 9.734}, "sites": [["Bi", "2g", 0, 0, 0.2584], ["Am", "1c", 0.5, 0.5, 0], ["O", "4i", 0, 0.5, 0.1489], ["I", "1d", 0.5, 0.5, 0.5]], "relaxed_in": "r²SCAN", "starting_structure": "a guess, made by putting other elements into another crystal's structure, with its cell estimated from like compounds, by learned potentials and a fit to DFT's volumes"}, "values": {"filled_shells": {"Bi 6s": {"electrons_per_atom": 1.7, "centre_eV": -10.08, "lower_mark_eV": -11.8, "upper_mark_eV": -3.1}, "Bi 6p": {"electrons_per_atom": 1.5, "centre_eV": -5.11, "lower_mark_eV": -6.2, "upper_mark_eV": -3.0}, "Am 6d": {"electrons_per_atom": 1.1, "centre_eV": -4.73, "lower_mark_eV": -7.3, "upper_mark_eV": -3.0}, "Am 5f": {"electrons_per_atom": 6.3, "centre_eV": -0.51, "lower_mark_eV": -2.2, "upper_mark_eV": 0.0}, "O 2p": {"electrons_per_atom": 4.9, "centre_eV": -4.07, "lower_mark_eV": -6.3, "upper_mark_eV": -2.7}, "I 5p": {"electrons_per_atom": 5.4, "centre_eV": -2.88, "lower_mark_eV": -4.8, "upper_mark_eV": -1.9}}, "shares_within_0.3_eV_of_the_valence_band_top_percent": {"Am 5f": 91, "O 2p": 7, "the rest": 1}, "shares_within_0.3_eV_of_the_conduction_band_bottom_percent": {"Bi 6p": 72, "Am 6d": 4, "I 5p": 4, "O 2p": 3, "Bi 6s": 2, "the rest": 15}, "shares_of_the_highest_filled_state_percent": {"Am 5f": 88, "O 2p": 11, "the rest": 1}, "shares_of_the_lowest_empty_state_percent": {"Bi 6p": 75, "Am 6d": 4, "O 2p": 2, "Bi 6s": 2, "the rest": 17}}, "ground_state": {"method": "r²SCAN", "program": "our DFT code", "energy_above_hull_meV_per_atom": 0, "magnetic_order": "antiferromagnetic"}, "run_times": {"this_property": ["Our DFT code, r²SCAN single point with density of states (16 atoms, 6×6×6 k-mesh, 11×11×11 k-mesh for the density of states, spin-polarised): 76 s on 16 vCPUs (Intel Xeon)."]}}